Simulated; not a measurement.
{"formula": "K2CuTaS4", "space_group": "Fddd", "property": "relaxed structure and formation energy", "method": {"name": "r²SCAN+rVV10", "program": "dft"}, "notes": ["A learned potential took the relaxation's first steps, and DFT finished it. No distortion of lower symmetry was looked for, except any that an order of spins or orbitals brings, so the crystal may be unstable against one.", "The values with spin–orbit coupling rest on a further run, with no atom moved. All the others leave it out.", "The hull is built from a list of measured and predicted phases of these elements, in the same method. Most of those were relaxed by a learned potential and then loosely by DFT, which in a few left the potential's cell as it was.", "In our tests the cohesive energies of 22 transition metals missed by 0.4 eV per atom on average, and a compound carries its elements' errors in proportion.", "The formation energy is relative to bcc K, fcc Cu, bcc Ta and orthorhombic S₈.", "Our list of phases has no other structure of this formula, so none was compared.", "r²SCAN+rVV10 puts Cu's and Ag's filled d levels too high, so such a compound's gap is typically 0.6 to 1.1 eV too narrow, and can close."], "structure": {"origin_choice": 2, "cell": {"a": 5.527, "b": 12.98, "c": 22.885}, "sites": [["K", "16g", 0.125, 0.125, 0.446], ["Cu", "8a", 0.125, 0.125, 0.125], ["Ta", "8b", 0.125, 0.125, 0.625], ["S", "32h", 0.1176, 0.2734, 0.9313]], "relaxed_in": "r²SCAN+rVV10", "before_relaxation": {"source": "a calculated one, made by putting other elements into a structure from the Materials Project or the Crystallography Open Database and relaxing it with the learned potential PET-OMat", "space_group": "Fddd", "origin_choice": 2, "cell": {"a": 5.574, "b": 13.478, "c": 23.649}, "sites": [["K", "16g", 0.125, 0.125, 0.4464], ["Cu", "8a", 0.125, 0.125, 0.125], ["Ta", "8b", 0.125, 0.125, 0.625], ["S", "32h", 0.1163, 0.2763, 0.93]]}}, "values": {"formation_energy_eV_per_atom": -1.244, "energy_above_hull_meV_per_atom": 0, "cohesive_energy_eV_per_atom": 4.57, "band_gap_eV": 2.58, "gap_is_direct": false, "least_direct_gap_eV": 2.68, "density_g_per_cm3": 3.65, "volume_Å3_per_atom": 25.65, "magnetic_order": "none", "formation_energy_with_spin_orbit_eV_per_atom": -1.242, "band_gap_with_spin_orbit_eV": 2.56, "least_direct_gap_with_spin_orbit_eV": 2.66, "dimensions_of_bonding": 3, "is_polar": false, "nearest_neighbours_Å": {"Ta–S": 2.28, "Cu–S": 2.33, "K–S": 3.35}, "neighbours": {"K": "8 S at 3.35 to 3.49 Å", "Cu": "4 S at 2.33 Å and 2 Ta at 2.76 Å [CuS₄ tetrahedron, angles 105 to 113°]", "Ta": "4 S at 2.28 Å and 2 Cu at 2.76 Å [TaS₄ tetrahedron]", "S": "1 Ta at 2.28 Å, 1 Cu at 2.33 Å (Ta–S–Cu 74°) and 4 K at 3.35 to 3.49 Å"}, "shortest_distances_of_other_pairs_Å": {"K–Cu": 3.88, "K–Ta": 3.88}, "lowest_mixture_of_other_formulas": [{"formula": "K3Cu3Ta2S8", "space_group": "C2/c", "share_of_atoms": 0.667, "formation_energy_eV_per_atom": -1.118, "structure_is_from": "the Materials Project"}, {"formula": "K3TaS4", "space_group": "Pnma", "share_of_atoms": 0.333, "formation_energy_eV_per_atom": -1.481, "structure_is_from": "the Materials Project"}], "energy_above_that_mixture_meV_per_atom": -5}, "notes_on_the_results": {"notes": ["Through its 4 S, Cu shares edges with 2 Ta. Through its 4 S, Ta shares edges with 2 Cu. That count leaves out K.", "The relaxed crystal is itself among the listed phases, one from our own calculations.", "No moments survive from a start with parallel spins.", "The band gap is indirect, from a point near k = (0.47, 0, 0) to the zone-boundary point k = (0, 0, 1). The least direct gap lies at a point near k = (0.47, 0, 0). Here k is in the reciprocal axes of the conventional cell."], "on_the_method": {"known_error": "On compounds with a large volume per atom in our tests, it missed measured formation enthalpies by 0.06 eV per atom and volumes by 1.7% on average. Its competing phases and elements may have used any of our builds. Put on one zero, their energies agreed within 0.13 meV per atom in nine of ten, but about one magnetic run in fifty ended in another state."}}, "run_times": {"relaxation_and_ground_state": ["The learned potential PET-MAD, first guess at the structure, which DFT may not use (16 atoms): 15 s on 4 vCPUs (AMD EPYC).", "r²SCAN+rVV10 single point, 2 runs (16 atoms, 20 k-points): 22 s and 23 s (spin-polarised) on 4 vCPUs (Intel Xeon).", "r²SCAN+rVV10 single point (16 atoms, 160 k-points): 13 s on 16 vCPUs (Intel Xeon).", "r²SCAN+rVV10 relaxation (16 atoms, 20 k-points, 6 steps): 12 s on 16 vCPUs (Intel Xeon).", "r²SCAN+rVV10 single point with band energies, 2 runs (16 atoms, 20 k-points): 17 s (bands at 27 k-points) and 18 s (bands at 44 k-points) on 16 vCPUs (Intel Xeon).", "r²SCAN+rVV10+SOC single point with band energies (16 atoms, 20 k-points, bands at 12 k-points): 7 s on 16 vCPUs (AMD EPYC).", "Together these used 22 vCPU-minutes."]}}